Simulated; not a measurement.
{"formula": "RbYSnTe3", "space_group": "P2_1/m", "property": "orbital make-up of the electronic states", "method": {"name": "r²SCAN+rVV10, with Löwdin's projections of the states", "program": "our DFT code", "known_error": "In our tests on 61 crystals, our DFT code and VASP agreed within 0.05 eV on a centre and 1 point on a share nine times in ten, but another choice of orbitals often changes a share by 10 to 60% of itself, and typically moves a centre by 0.1 eV, or by 0.3 for an early metal's d and 0.7 for a metal's p."}, "notes": ["Our DFT code projects the states on free atoms' orbitals, made orthogonal by Löwdin's method, and our own script averages over energy, so counts and shares are approximate.", "A shell's centre is the mean energy of the middle 80% of its filled states, over all its element's atoms, and its marks are the means around their 10% and 90% points. Its count includes its share of the bonds, so a formally empty shell has one too.", "Energies are from the valence-band top, and states are counted down to −17 eV. A shell may have gaps between its marks, so its centre is a mean and needn't be a level. Weight in a distant band can pull a mark far out, and the centre too.", "The shares of the highest filled and the lowest empty state are means over any states that are degenerate with them. Those within 0.3 eV can differ, since a flatter band nearby can outweigh that state.", "The rest of the states lies in shells that aren't named, such as most elements' outer s, or in no orbital, as between the atoms. Most metals' empty p shells aren't projected on, so their neighbours' counts and shares take in part of that weight.", "The d shell of Y is wide enough to take in part of the neighbours' states, so its weight in the filled states can be too high.", "These states are calculated without spin–orbit coupling, which would split Rb 4p, Sn 5p and Te 5p.", "The remaining notes are on the crystal's structure and ground state.", "Without spin–orbit coupling, a narrow gap in r²SCAN+rVV10 of a compound of Sb, Te, Hg or Tl can be too wide as well as too narrow."], "structure": {"cell": {"a": 9.386, "b": 4.402, "c": 11.721, "beta": 109.17}, "sites": [["Rb", "2e", 0.2222, 0.25, 0.2708], ["Y", "2e", 0.6325, 0.25, 0.1568], ["Sn", "2e", 0.1287, 0.25, 0.5531], ["Te", "2e", 0.1188, 0.25, 0.7925], ["Te", "2e", 0.6065, 0.25, 0.8911], ["Te", "2e", 0.6519, 0.25, 0.4289]], "relaxed_in": "r²SCAN+rVV10", "starting_structure": "a calculated one from the Alexandria database"}, "values": {"filled_shells": {"Rb 4p": {"electrons_per_atom": 6.0, "centre_eV": -11.6, "lower_mark_eV": -11.8, "upper_mark_eV": -11.2}, "Y 4d": {"electrons_per_atom": 1.8, "centre_eV": null, "lower_mark_eV": null, "upper_mark_eV": -1.3}, "Sn 5s": {"electrons_per_atom": 1.7, "centre_eV": -6.52, "lower_mark_eV": -10.4, "upper_mark_eV": -1.1}, "Sn 5p": {"electrons_per_atom": 2.2, "centre_eV": null, "lower_mark_eV": null, "upper_mark_eV": -1.2}, "Te 5s": {"electrons_per_atom": 1.8, "centre_eV": -10.69, "lower_mark_eV": -11.6, "upper_mark_eV": -8.5}, "Te 5p": {"electrons_per_atom": 4.6, "centre_eV": -2.09, "lower_mark_eV": -3.6, "upper_mark_eV": -0.9}}, "shares_within_0.3_eV_of_the_valence_band_top_percent": {"Te 5p": 62, "Sn 5s": 20, "Sn 5p": 9, "Y 4d": 5, "Te 5s": 1, "the rest": 3}, "shares_within_0.3_eV_of_the_conduction_band_bottom_percent": {"Sn 5p": 46, "Te 5p": 23, "Sn 5s": 13, "Te 5s": 5, "Y 4d": 4, "the rest": 9}, "shares_of_the_highest_filled_state_percent": {"Te 5p": 67, "Sn 5s": 19, "Sn 5p": 7, "Y 4d": 3, "Te 5s": 1, "the rest": 3}, "shares_of_the_lowest_empty_state_percent": {"Sn 5p": 47, "Te 5p": 18, "Sn 5s": 13, "Te 5s": 8, "Y 4d": 3, "the rest": 10}}, "ground_state": {"method": "r²SCAN+rVV10", "program": "our DFT code", "energy_above_hull_meV_per_atom": 24, "magnetic_order": "none"}, "notes_on_the_results": {"notes": ["Part of Y 4d lies far down, among the s bands, which pull its lower mark down to −9.2 eV, and can pull its centre too, which comes out at −2.72 eV, so neither is given as a value.", "Part of Sn 5p lies far down, among the s bands, which pull its lower mark down to −10.0 eV, and can pull its centre too, which comes out at −3.53 eV, so neither is given as a value.", "The highest energy at which Rb 4p holds most of the states is −11.37 eV, with no empty range between that and the next filled states."]}, "run_times": {"this_property": ["Our DFT code, r²SCAN+rVV10 single point with density of states (12 atoms, 54 k-points, 455-point k-mesh for the density of states): 33 s on 16 vCPUs (AMD EPYC)."]}}